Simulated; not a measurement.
{"formula": "Fe3Ni6Ge", "space_group": "P2_1/m", "property": "electric field gradients and quadrupole couplings", "method": {"name": "r²SCAN", "program": "our DFT code", "known_error": "In our tests on 74 crystals, none a known magnet or with a U, 83 quadrupole couplings lay typically 10% from the measured ones, but small ones can be far off, and in four salts with nearly degenerate d orbitals Fe's Mössbauer splittings were mostly 1.6 to 3 times too large."}, "notes": ["The gradients are for atoms at rest. Vzz is the tensor's principal value of largest size. A coupling is the size of eQVzz/h, for the isotope's tabulated quadrupole moment Q (Stone, IAEA, INDC(NDS)-0833, 2021). A site's number counts its element's sites in the structure's order.", "The gradients are those of the magnetic state, whose order, uneven filling of the orbitals or slight distortion can give a site a gradient or an asymmetry that the structure's symmetry forbids. Where it makes a site's atoms differ, the largest is given. An NQR line leaves out the hyperfine field of that order, which would split it.", "The remaining notes are on the crystal's structure and ground state.", "r²SCAN puts the magnetic metals Cr, Fe and Co too low in energy beside many of their compounds, so one that has been made can seem unstable, most of all where that element is among its competing phases.", "r²SCAN can give a metal moments that are too large, or that the real one lacks, and can choose the wrong order."], "caution": "Some of these results are doubtful; see the notes after them.", "values": {"sites": {"Fe1": {"Vzz_1e21_V_per_m2": 3.36, "asymmetry": 0.13}, "Fe2": {"Vzz_1e21_V_per_m2": -1.04, "asymmetry": 0.39}, "Fe3": {"Vzz_1e21_V_per_m2": 5.19, "asymmetry": 0.22}, "Ni1": {"Vzz_1e21_V_per_m2": 1.61, "asymmetry": 0.08, "isotope": "61Ni", "quadrupole_coupling_size_MHz": 6.31, "highest_NQR_line_MHz": 3.16}, "Ni2": {"Vzz_1e21_V_per_m2": -1.72, "asymmetry": 0.19, "isotope": "61Ni", "quadrupole_coupling_size_MHz": 6.75, "highest_NQR_line_MHz": 3.4}, "Ni3": {"Vzz_1e21_V_per_m2": -1.81, "asymmetry": 1.0, "isotope": "61Ni", "quadrupole_coupling_size_MHz": 7.09, "highest_NQR_line_MHz": 4.09}, "Ni4": {"Vzz_1e21_V_per_m2": -2.25, "asymmetry": 0.43, "isotope": "61Ni", "quadrupole_coupling_size_MHz": 8.79, "highest_NQR_line_MHz": 4.53}, "Ni5": {"Vzz_1e21_V_per_m2": -1.87, "asymmetry": 0.36, "isotope": "61Ni", "quadrupole_coupling_size_MHz": 7.33, "highest_NQR_line_MHz": 3.74}, "Ni6": {"Vzz_1e21_V_per_m2": -0.6, "asymmetry": 0.46, "isotope": "61Ni", "quadrupole_coupling_size_MHz": 2.34, "highest_NQR_line_MHz": 1.21}, "Ge": {"Vzz_1e21_V_per_m2": 5.38, "asymmetry": 0.47, "Vzz_axis": "at 56° to its shortest bond (to Ni)", "isotope": "73Ge", "quadrupole_coupling_size_MHz": 25.5, "highest_NQR_line_MHz": 4.17}}}, "structure": {"cell": {"a": 7.886, "b": 3.564, "c": 8.005, "beta": 91.27}, "sites": [["Fe", "2e", 0.0543, 0.25, 0.4005], ["Fe", "2e", 0.2485, 0.25, 0.0026], ["Fe", "2e", 0.8473, 0.25, 0.7941], ["Ni", "2e", 0.1418, 0.25, 0.7031], ["Ni", "2e", 0.3621, 0.25, 0.3069], ["Ni", "2e", 0.5516, 0.25, 0.9024], ["Ni", "2e", 0.6591, 0.25, 0.1868], ["Ni", "2e", 0.7424, 0.25, 0.4938], ["Ni", "2e", 0.9522, 0.25, 0.0996], ["Ge", "2e", 0.4354, 0.25, 0.6246]], "relaxed_in": "r²SCAN", "starting_structure": "a calculated one from the Alexandria database"}, "ground_state": {"method": "r²SCAN", "program": "our DFT code", "energy_above_hull_meV_per_atom": 44, "magnetic_order": "ferromagnetic"}, "notes_on_the_results": {"notes": ["By Löwdin's projections, Ge's p orbital along the axis of Vzz holds 1.02 electrons, and the two across it 1.12 each on average. These counts move charge from anions to cations, so they compare only between sites with like neighbours, and to about 0.03 electron. In our tests an imbalance of under 0.2 electron followed the gradient poorly.", "The gradient at Ni1, Ni2, Ni3, Ni4, Ni5 and Ni6 is less sure than the known error says. In our repeats of gradients over 0.3 × 10²¹ V/m² that passed our other checks, our DFT code's and VASP's sizes differed by over a quarter at 17 of 48 sites of Ni and 12 of 44 of Ir, against 4% of all others.", "At Fe1, Fe2, Fe3, Ni1, Ni2, Ni3, Ni4, Ni5 and Ni6, a coarser mesh of k-points may change the gradient by up to a quarter, or by 0.04 × 10²¹ V/m² where it is small.", "Where the asymmetry is near 1, Vzz's sign and axis say little."]}, "run_times": {"this_property": ["Our DFT code, r²SCAN single point with electric field gradients, 2 runs (20 atoms, spin-polarised): 4.5 min (384 k-points) and 7.3 min (840 k-points) on 16 vCPUs (Intel Xeon).", "Our DFT code, r²SCAN single point (20 atoms, 384 k-points, spin-polarised): 4.4 min on 16 vCPUs (Intel Xeon).", "Together these used 4.3 vCPU-hours."]}}